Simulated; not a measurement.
{"material": "amorphous Al₆₁Mg₁₇B₁₄Si₈ oxide", "nominal_atomic_percent": {"Al": 24.85, "B": 5.7, "Mg": 6.92, "O": 59.27, "Si": 3.26}, "how_its_cells_were_made": "The learned potential PET-MAD-S 1.6 cooled 6 melts of about 98 atoms (starting temperature 3300 to 3700 K) at 92 to 100 K/ps, with its pressure corrected to DFT's, to 45% of their starting temperature, and then to 300 K in a few ps. VASP, in r²SCAN+rVV10 without spin, then relaxed each glass's atoms and volume at 0 K. Springs kept the hot anions from pairing. So fast a quench leaves more disorder than a real glass has, and the composition may really crystallise or unmix.", "cells": 6, "density": {"method": "The volume that VASP's r²SCAN+rVV10 gave after the learned potential's quench.", "known_error": "It was 4% from the measured density (root mean square) in 45 oxide glasses and dense films.", "g_per_cm3": 2.88}, "thermal_conductivity": {"method": "Calculated by the harmonic theory of Allen and Feldman, in r²SCAN+rVV10 without spin, by our plane-wave PAW DFT code. That relaxed each cell's atoms again at its volume, to 0.003 eV/Å, and found its force constants by perturbation theory, at 500 eV and Γ. They were interpolated to 4×4×4 wavevectors, with the long-ranged forces of the Born charges. A mode's diffusivity sums its couplings to the others by the heat flux, and we gave that sum's delta function a Gaussian's standard deviation of 1.5 to 1.6 meV, which is four spacings of the lower half of the modes. The modes have Bose–Einstein statistics, and the structure is frozen at every temperature. Anharmonicity, the long free paths of sound waves, any electrons' heat and a film's interfaces are left out.", "known_error": "It usually reads low, and it failed its check on films. For about 55 bulk oxide glasses at room temperature, it gave a median 0.8 of the measured value, and 0.65 to 1.1 for eight in ten. About a quarter of those were measured as diffusivities, which we multiplied by our own heat capacities. For 19 oxide and nitride films the median was 0.8 too, but that range was 0.5 to 1.6, and it predicted the changes between one laboratory's films no better than assuming none. In–Zn and In–Ga–Zn oxides read 0.45 to 0.75, and no oxide of Hf or Zr could be checked. Other temperatures are nearly unchecked, and the cold values can be much lower still, as Si₃N₄'s was at 100 K.", "numerical_tests": "In tests on three to fourteen oxide cells each, other k-points, a higher cutoff or HSE06 moved the value at 300 K by under 2%. Twice the atoms moved Al₂O₃'s by 2%, and SiO₂'s by −1 ± 8%. VASP's force constants, with our own sum, agreed within 3% in two cells.", "at_300_k_w_per_m_k": 1.23, "its_standard_error_over_the_cells": 0.02, "by_cell_at_300_k_w_per_m_k": {"1": 1.27, "2": 1.21, "3": 1.25, "4": 1.27, "5": 1.17, "6": 1.23}, "thermal_diffusivity_at_300_k_mm2_per_s": 0.529, "by_temperature_w_per_m_k": {"100 K": 0.519, "150 K": 0.789, "200 K": 0.988, "250 K": 1.13, "300 K": 1.23, "400 K": 1.37, "500 K": 1.44, "600 K": 1.49}}, "minimum_thermal_conductivity": {"method": "Cahill and Pohl's formula, for comparison, with the speeds of sound from Voigt's averages of VASP's r²SCAN+rVV10 elastic constants. For those a learned potential proposed how the ions follow a strain.", "known_error": "For about 75 oxides and nitrides, the value at 300 K was a median 1.0 times the measured one, and 0.7 to 1.6 for eight in ten. Such cells' Young's moduli average about a fifth under the measured ones, so the speeds are probably a tenth low.", "longitudinal_and_transverse_speeds_km_per_s": [7.28, 4.02], "at_300_k_w_per_m_k": 1.3, "at_high_temperature_w_per_m_k": 1.7}, "thermodynamics": {"method": "Our harmonic sums over the same r²SCAN+rVV10 modes of our DFT code, at constant volume.", "known_error": "They weren't checked against measurements. They leave out anharmonicity, expansion, the glass transition and the configurational entropy.", "heat_capacity_j_per_g_k": {"100 K": 0.251, "150 K": 0.427, "200 K": 0.581, "250 K": 0.707, "300 K": 0.809, "400 K": 0.954, "500 K": 1.05, "600 K": 1.11}, "vibrational_entropy_at_300_k_j_per_k_and_mole_of_atoms": 13.5, "zero_point_energy_mev_per_atom": 95.7}, "vibrations": {"method": "Our sums over the same harmonic r²SCAN+rVV10 modes and Allen–Feldman diffusivities of our DFT code, with the cells pooled. A participation ratio is 1 where all atoms share a mode's energy equally.", "known_error": "They weren't checked against measurements. In four cells of various glasses, VASP's wavenumbers agreed within about 5 cm⁻¹ (root mean square). So small a cell describes the lowest band poorly, and overstates a localised mode's participation ratio.", "columns": ["per cent of the modes", "their mean diffusivity in mm²/s", "per cent of the conductivity at 300 K", "their mean participation ratio at Γ", "per cent of the infrared intensity at Γ, by the Born charges of every cell"], "by_wavenumber_per_cm": {"0 to 100": [3.1, 1.155, 10.6, 0.38, 0.4], "100 to 200": [11.5, 0.709, 23.5, 0.46, 1.8], "200 to 300": [14.3, 0.622, 23.7, 0.47, 3.8], "300 to 400": [13.8, 0.546, 18.0, 0.47, 7.5], "400 to 500": [11.4, 0.463, 10.9, 0.44, 9.2], "500 to 600": [10.2, 0.327, 5.8, 0.38, 12.0], "600 to 700": [9.7, 0.254, 3.5, 0.34, 13.8], "700 to 800": [8.6, 0.221, 2.2, 0.26, 14.4], "800 to 900": [6.5, 0.208, 1.2, 0.18, 10.6], "900 to 1000": [4.0, 0.131, 0.4, 0.09, 5.2], "1000 to 1100": [2.7, 0.094, 0.1, 0.06, 4.5], "1100 to 1200": [1.1, 0.09, 0.0, 0.04, 3.4], "1200 to 1300": [1.0, 0.08, 0.0, 0.04, 4.3], "1300 to 1400": [1.0, 0.083, 0.0, 0.03, 3.9], "1400 to 1500": [0.7, 0.073, 0.0, 0.03, 3.2], "1500 to 1600": [0.3, 0.047, 0.0, 0.02, 1.9]}}, "dielectric_response": {"method": "Perturbation theory in r²SCAN+rVV10 by our DFT code, on a shifted 2×2×2 mesh, with the ions' part from the harmonic modes at Γ. One soft mode can dominate that part in a cell, so these are medians over every cell.", "known_error": "These weren't themselves checked against measurements. In 356 oxide cells both constants were a median 2% above those of a method in VASP, whose static constant erred by about 25% against measured oxides. That one was 1.6 to 1.8 times too high for five of nine films with much La or Zr, and only 0.4 to 0.6 of the four highest measured constants, those of Nb₂O₅, SrTa₂O₆, LaLuO₃ and a bismuth borate.", "electronic_dielectric_constant": 2.65, "static_dielectric_constant": 7.51, "mean_born_charges_e": {"Al": 2.71, "B": 2.13, "Mg": 2.07, "O": -1.76, "Si": 3.06}}, "run_times": ["r²SCAN+rVV10 relaxation, perturbation theory with a field and Allen–Feldman sums in our DFT code, 6 runs (96 to 101 atoms): 307 to 356 s each on 16 vCPUs (AMD EPYC)."]}